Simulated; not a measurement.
{"formula": "Na2SiO3", "space_group": "Cmc2_1", "property": "lattice thermal conductivity", "of": {"temperature_K": 600}, "method": {"name": "the phonons' Boltzmann equation with three-phonon, four-phonon and isotope scattering, and wave-like tunnelling between branches, on forces from r²SCAN", "program": "The DFT code, phono3py 4.13 and FourPhonon 1.3, with our own scripts for the force constants", "known_error": "In our test of r²SCAN near 300 K on 7 crystals with such strongly damped phonons, it was typically a factor of 1.4 from the measured value, and mostly too low."}, "notes": ["The conductivity is a mean over directions, for the perfect lattice as it is at 0 K, whether or not that survives to this temperature.", "The force constants were fitted to the forces in 118 randomly displaced supercells, with Born charges found by perturbation theory with r²SCAN.", "The strongest bonds set the cubic forces' share, which says little of a loosely held atom.", "The carriers' medians are weighted by the heat that each mode carries, and that of the free path needn't be the product of the other two. These medians follow whichever modes still carry the heat, so more scattering can raise them.", "Branches are counted from the lowest at each wavevector.", "The phonons' mesh has 770 wavevectors, and a listed mode's share of the heat is that of all its equivalent wavevectors together. The modes nearest Γ also stand for the longer waves that the mesh misses, so their shares, and those of the lowest frequencies, depend on the mesh. The four-phonon rates are sampled at random, so the lifetime and share of a mode that is scattered mostly that way can be far off.", "Tunnelling between branches is in the conductivity, and is left out of the shares of the heat and of the medians.", "An element's sites are numbered in the order in which the structure lists them.", "Wavevectors q are in the reciprocal axes of the conventional cell.", "The remaining notes are on the crystal's structure and ground state.", "The gap in r²SCAN is typically 20 to 30% too narrow, by our tests."], "caution": "Some of these results are doubtful; see the notes after them.", "structure": {"cell": {"a": 10.514, "b": 6.064, "c": 4.795}, "sites": [["Na", "8b", 0.1654, 0.1616, 0], ["Si", "4a", 0, 0.3418, 0.4611], ["O", "4a", 0, 0.4138, 0.1223], ["O", "8b", 0.1299, 0.2116, 0.5179]], "relaxed_in": "r²SCAN", "starting_structure": "a measured one from the Crystallography Open Database"}, "values": {"conductivity_W_per_m_K": 3.0, "conductivity_by_axis_W_per_m_K": {"a": 2.5, "b": 2.6, "c": 4.0}, "isotopically_pure_conductivity_W_per_m_K": 3.0, "conductivity_in_100_nm_grains_W_per_m_K": 2.6, "conductivity_by_axis_within_one_100_nm_grain_W_per_m_K": {"a": 2.1, "b": 2.3, "c": 3.5}, "frequency_below_which_heat_is_carried_in_100_nm_grains_cm-1": {"50%": 95, "90%": 588}, "percent_of_heat_by_the_lowest_three_branches_in_100_nm_grains": 65, "lattice_thermal_diffusivity_mm2_per_s": 1.0, "isochoric_heat_capacity_MJ_per_m3_K": 2.93, "heat_carriers": {"median_free_path_nm": 8.2, "median_speed_km_per_s": 3.5, "median_lifetime_ps": 1.9, "percent_of_heat_capacity_that_carries_half_the_heat": 1.1}, "frequency_below_which_heat_is_carried_cm-1": {"50%": 80, "90%": 497}, "percent_of_heat_by_frequency_cm-1": {"0 to 100": 59, "100 to 200": 23, "200 to 300": 4, "300 to 400": 1, "400 to 500": 4, "500 to 600": 1, "600 to 700": 4, "over 700": 4}, "percent_of_heat_by_branch": {"1": 25, "2": 23, "3": 23, "4": 4, "5": 3, "6": 2, "7 to 36": 21}, "modes_that_carry_the_most_heat": [{"branch": 3, "at": "q = (1/5, 1/7, 1/11)", "equivalent_wavevectors": 8, "frequency_cm-1": 79, "speed_km_per_s": 6.4, "lifetime_ps": 3.1, "percent_of_heat": 2.2}, {"branch": 2, "at": "q = (1/5, 0, 0)", "equivalent_wavevectors": 2, "frequency_cm-1": 24, "speed_km_per_s": 3.7, "lifetime_ps": 32, "percent_of_heat": 2.2}, {"branch": 1, "at": "q = (0, 0, 1/11)", "equivalent_wavevectors": 2, "frequency_cm-1": 24, "speed_km_per_s": 3.8, "lifetime_ps": 30, "percent_of_heat": 2.1}, {"branch": 2, "at": "q = (0, 0, 1/11)", "equivalent_wavevectors": 2, "frequency_cm-1": 29, "speed_km_per_s": 4.5, "lifetime_ps": 21, "percent_of_heat": 2.1}, {"branch": 1, "at": "q = (1/5, 0, 1/11)", "equivalent_wavevectors": 4, "frequency_cm-1": 35, "speed_km_per_s": 4.1, "lifetime_ps": 14, "percent_of_heat": 2.1}, {"branch": 3, "at": "q = (1/5, 0, 1/11)", "equivalent_wavevectors": 4, "frequency_cm-1": 59, "speed_km_per_s": 6.5, "lifetime_ps": 5.3, "percent_of_heat": 2.0}, {"branch": 3, "at": "q = (0, 1/7, 1/11)", "equivalent_wavevectors": 4, "frequency_cm-1": 71, "speed_km_per_s": 6.9, "lifetime_ps": 4.0, "percent_of_heat": 1.9}, {"branch": 3, "at": "q = (1/5, 0, 0)", "equivalent_wavevectors": 2, "frequency_cm-1": 45, "speed_km_per_s": 6.9, "lifetime_ps": 7.6, "percent_of_heat": 1.8}], "heat_capacity_weighted_anharmonic_linewidth_percent_of_frequency": 6.0, "cubic_forces_at_classical_thermal_displacements_percent_of_harmonic": 22, "four_phonon_percent_of_heat_carrying_phonons_scattering": 20, "tunnelling_percent_of_conductivity": 21}, "ground_state": {"method": "r²SCAN", "program": "dft", "energy_above_hull_meV_per_atom": 0, "magnetic_order": "none"}, "notes_on_the_results": {"notes": ["The conductivity would be 24% higher without four-phonon scattering, and 1% lower in the relaxation-time approximation.", "Our own correction for the longest sound waves, which phono3py's mesh samples poorly, gives 10% of the conductivity.", "The grains' walls are taken to scatter every phonon. The conductivity in grains includes 0.64 W/(m K) of tunnelling, which was calculated again with the walls' scattering added to the modes' widths. The values by axis within one grain include tunnelling.", "Tunnelling isn't calculated again for the mean values without four-phonon scattering and with one isotope of each element, but is held at 0.64 W/(m K).", "By the fitted force constants, the lowest optical mode at Γ is 141 cm⁻¹, with 52% of its kinetic energy on Na and 44% on O (35% on O2); and the lowest mode of the waves that double the cell, at the zone-boundary point q = (1, 0, 0), is 50 cm⁻¹, with 47% of its kinetic energy on Na and 46% on O (44% on O2). A mode can be low because its atoms are heavy, so these shares needn't show which atom is held most loosely.", "At 600 K its phonons are strongly damped. Heat then also shifts their frequencies, which is left out, and can change the value by a third or more.", "A separate calculation of its harmonic spectrum, by frozen waves, found no imaginary mode at its own wavevectors."]}, "run_times": {"this_property": ["Drawing of randomly displaced supercells: 2 s on 4 vCPUs (AMD EPYC).", "r²SCAN single point, 82 runs: from 7 s (48 atoms, 3 k-points) to 20 s (48 atoms, 2×2×2 k-mesh) on 4 vCPUs (AMD EPYC), summing to 18 min.", "r²SCAN single point, 40 runs: from 5 s (60 atoms, 6 k-points) to 10 s (60 atoms, 2×2×2 k-mesh) on 16 vCPUs (AMD EPYC), summing to 5.3 min.", "r²SCAN DFPT permittivity and Born charges with their ground state (12 atoms, 72 k-points, further k-points of its own for the field's response): 10 s on 16 vCPUs (AMD EPYC).", "phono3py and FourPhonon, phonon Boltzmann transport with three-phonon scattering and randomly sampled four-phonon processes, after a fit of force constants to given forces (12 atoms, 770 three-phonon q-points): 4.2 min on 16 vCPUs (Intel Xeon).", "Together these used 3.8 vCPU-hours."]}}